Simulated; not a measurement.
{"formula": "YVO4", "space_group": "I4_1/amd", "property": "relaxed structure and ground state", "method": {"name": "LAK", "program": "VASP 6.6.1", "in_general": "The crystal is relaxed with density functional theory in VASP, a plane-wave PAW code, using LAK, a meta-GGA functional, with spin. DFT starts from a learned potential's guess (PET-MAD or PET-OMat) where that lies near the starting structure, and from the starting structure too where the guess goes far. A few collinear magnetic orders are tried wherever a moment survives, and the relaxation keeps the starting symmetry unless such an order lowers it. All this is at 0 K, for perfectly ordered crystals, without zero-point energy, spin–orbit coupling, a Hubbard U or long-range dispersion forces. VASP gives the energies, forces and stresses, and our own optimiser moves the atoms and the cell, with the stress corrected for the finite cutoff."}, "values": {"volume_Å3_per_atom": 13.58, "density_g_per_cm3": 4.16, "formation_energy_eV_per_atom": -3.326, "band_gap_eV": 3.39, "least_direct_gap_eV": 3.39, "magnetic_order": "none"}, "structure": {"origin_choice": 2, "cell": {"a": 7.168, "c": 6.341}, "sites": [["Y", "4a", 0, 0.75, 0.125], ["V", "4b", 0, 0.25, 0.375], ["O", "16h", 0, 0.0663, 0.2018]], "relaxed_in": "LAK", "starting_structure": "a measured one from the Crystallography Open Database", "before_relaxation": {"space_group": "I4_1/amd", "origin_choice": 2, "cell": {"a": 7.118, "c": 6.289}, "sites": [["Y", "4a", 0, 0.75, 0.125], ["V", "4b", 0, 0.25, 0.375], ["O", "16h", 0, 0.0658, 0.2008]]}}, "measured": ["Measured at an unlisted temperature: a = 7.118 Å and c = 6.289 Å (Chakoumakos et al., Journal of Solid State Chemistry, 1994; COD 9009764). The relaxed volume is 2.2% larger. In the measured cell, the relaxed fractional coordinates put every atom within 0.01 Å of its measured place."], "notes_on_the_results": {"notes": ["Relaxed YVO₄: space group I4_1/amd, 12 atoms in the primitive cell, 13.58 Å³ per atom, 4.16 g/cm³", "Neighbours: Y has 8 O (4 at 2.32 and 4 at 2.46 Å) [distorted YO₈ triangular dodecahedron]. V has 4 O at 1.72 Å [VO₄ tetrahedron, angles 100 to 114°]. O has 1 V at 1.72 Å and 2 Y at 2.32 and 2.46 Å. The shortest Y–V distance is 3.17 Å, Y–Y 3.92 Å and V–V 3.92 Å.", "Formation energy: −3.326 eV per atom, from hcp Y (space group P6_3/mmc, ferromagnetic in LAK, unlike the real metal), bcc V (space group Im-3m, antiferromagnetic in LAK, unlike the real metal) and O₂ molecules.", "Magnetism: no moments survive from a start with parallel spins.", "Band gap (LAK): 3.39 eV, direct, at Γ."]}, "run_times": {"this_calculation": ["VASP, LAK single point, 2 runs (12 atoms): 3.0 min (3×3×3 k-mesh, spin-polarised, light settings) and 3.3 min (5×5×5 k-mesh) on 4 vCPUs (AMD EPYC).", "The learned potential PET-OMat, finite-difference Hessian to precondition DFT's relaxation (12 atoms): 10 s on 4 vCPUs (Intel Xeon).", "VASP, LAK relaxation (12 atoms, 3×3×3 k-mesh, 3 steps): 4.7 min on 4 vCPUs (AMD EPYC).", "VASP, LAK single point with band energies (12 atoms, 4×4×4 k-mesh, bands at 79 k-points): 12 min on 4 vCPUs (AMD EPYC).", "Together these used 93 vCPU-minutes."]}}